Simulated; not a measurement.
{"formula": "LaPaN2Te", "space_group": "I4mm", "property": "orbital make-up of the electronic states", "method": {"name": "r²SCAN, with Löwdin's projections of the states", "program": "our DFT code", "known_error": "In our tests on 61 crystals, our DFT code and VASP agreed within 0.05 eV on a centre and 1 point on a share nine times in ten, but another choice of orbitals often changes a share by 10 to 60% of itself, and typically moves a centre by 0.1 eV, or by 0.3 for an early metal's d and 0.7 for a metal's p."}, "notes": ["Our DFT code projects the states on free atoms' orbitals, made orthogonal by Löwdin's method, and our own script averages over energy, so counts and shares are approximate.", "A shell's centre is the mean energy of the middle 80% of its filled states, over all its element's atoms, and its marks are the means around their 10% and 90% points. Its count includes its share of the bonds, so a formally empty shell has one too.", "What a shell has below the lowest energy that is counted, as in the 2s bands of N, O and F, is left out, so its count can be short.", "Energies are from the valence-band top, and states are counted down to −12 eV, or −17 for Te 5s. A shell may have gaps between its marks, so its centre is a mean and needn't be a level. Weight in a distant band can pull a mark far out, and the centre too.", "In reality the 5f states of Pa are much changed by spin–orbit coupling and by correlation, which are left out, so their figures are only a rough guide.", "The shares of the highest filled and the lowest empty state are means over any states that are degenerate with them. Those within 0.3 eV can differ, since a flatter band nearby can outweigh that state.", "The rest of the states lies in shells that aren't named, such as most elements' outer s, or in no orbital, as between the atoms. Most metals' empty p shells aren't projected on, so their neighbours' counts and shares take in part of that weight.", "The d shells of La and Pa are wide enough to take in part of the neighbours' states, so their weight in the filled states can be too high.", "The f shell of La is empty in the free atom, so its count is mixed in from other states, and its weight in the filled states depends much on the projection.", "These states are calculated without spin–orbit coupling, which would split Te 5p.", "The remaining notes are on the crystal's structure and ground state.", "Few compounds of Pa have been made, so a missing competing phase is likelier than usual.", "The gap in r²SCAN is typically 20 to 30% too narrow, by our tests.", "With spin–orbit coupling a gap in r²SCAN is usually too narrow, so it needn't be nearer the real one than the gap without."], "values": {"filled_shells": {"La 5d": {"electrons_per_atom": 1.6, "centre_eV": -2.76, "lower_mark_eV": -7.9, "upper_mark_eV": -1.3}, "La 4f": {"electrons_per_atom": 0.2, "centre_eV": -1.75, "lower_mark_eV": -4.5, "upper_mark_eV": -0.7}, "Pa 6d": {"electrons_per_atom": 2.2, "centre_eV": -3.4, "lower_mark_eV": -9.0, "upper_mark_eV": -1.7}, "Pa 5f": {"electrons_per_atom": 1.6, "centre_eV": -1.8, "lower_mark_eV": -3.7, "upper_mark_eV": -0.8}, "N 2p": {"electrons_per_atom": 3.7, "centre_eV": -2.4, "lower_mark_eV": -3.6, "upper_mark_eV": -1.1}, "Te 5s": {"electrons_per_atom": 1.7, "centre_eV": -10.25, "lower_mark_eV": -10.6, "upper_mark_eV": -9.3}, "Te 5p": {"electrons_per_atom": 4.5, "centre_eV": -1.77, "lower_mark_eV": -3.5, "upper_mark_eV": -0.5}}, "shares_within_0.3_eV_of_the_valence_band_top_percent": {"Te 5p": 67, "Pa 5f": 13, "N 2p": 12, "La 5d": 3, "La 4f": 2, "Pa 6d": 1, "the rest": 2}, "shares_within_0.3_eV_of_the_conduction_band_bottom_percent": {"Pa 5f": 80, "La 5d": 7, "Pa 6d": 6, "Te 5p": 1, "La 4f": 1, "N 2p": 1, "Te 5s": 1, "the rest": 3}, "shares_of_the_highest_filled_state_percent": {"Te 5p": 63, "N 2p": 16, "Pa 5f": 14, "La 5d": 2, "La 4f": 2, "Pa 6d": 1, "the rest": 2}, "shares_of_the_lowest_empty_state_percent": {"Pa 5f": 63, "La 5d": 18, "Pa 6d": 12, "La 4f": 2, "Te 5p": 1, "the rest": 3}}, "structure": {"cell": {"a": 4.026, "c": 13.046}, "sites": [["La", "2a", 0, 0, 0], ["Pa", "2a", 0, 0, 0.3239], ["N", "4b", 0, 0.5, 0.3941], ["Te", "2a", 0, 0, 0.6626]], "relaxed_in": "r²SCAN", "starting_structure": "a calculated one from the Alexandria database"}, "ground_state": {"method": "r²SCAN", "program": "our DFT code", "energy_above_hull_meV_per_atom": 0, "magnetic_order": "none"}, "run_times": {"this_property": ["Our DFT code, r²SCAN single point with density of states (5 atoms, 7×7×7 k-mesh, 15×15×15 k-mesh for the density of states): 64 s on 4 vCPUs (Intel Xeon)."]}}